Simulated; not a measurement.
{"formula": "Y4Mo2Al3C3", "space_group": "C2/c", "property": "orbital make-up of the electronic states", "method": {"name": "r²SCAN, with Löwdin's projections of the states", "program": "our DFT code", "known_error": "In our tests on 61 crystals, our DFT code and VASP agreed within 0.05 eV on a centre and 1 point on a share nine times in ten, but another choice of orbitals often changes a share by 10 to 60% of itself, and typically moves a centre by 0.1 eV, or by 0.3 for an early metal's d and 0.7 for a metal's p."}, "notes": ["Our DFT code projects the states on free atoms' orbitals, made orthogonal by Löwdin's method, and our own script averages over energy, so counts and shares are approximate.", "A shell's centre is the mean energy of the middle 80% of its filled states, over all its element's atoms, and its marks are the means around their 10% and 90% points. Its count includes its share of the bonds, so a formally empty shell has one too.", "Energies are from the Fermi level, and states are counted down to −17 eV. A shell may have gaps between its marks, so its centre is a mean and needn't be a level. Weight in a distant band can pull a mark far out, and the centre too.", "Densities of states are of both spins, and are converged to about 5%, except beside narrow peaks and in dips. Those at the Fermi level are averaged over about 0.1 eV, so beside a steep edge they take in its tail.", "The rest of the states lies in shells that aren't named, such as most elements' outer s, or in no orbital, as between the atoms. Most metals' empty p shells aren't projected on, so their neighbours' counts and shares take in part of that weight.", "The d shell of Y is wide enough to take in part of the neighbours' states, so its weight in the filled states and at the Fermi level can be too high."], "values": {"filled_shells": {"Y 4d": {"electrons_per_atom": 2.1, "centre_eV": null, "lower_mark_eV": null, "upper_mark_eV": -0.4}, "Mo 4d": {"electrons_per_atom": 5.0, "centre_eV": -2.74, "lower_mark_eV": null, "upper_mark_eV": -0.6}, "Al 3p": {"electrons_per_atom": 2.2, "centre_eV": -2.35, "lower_mark_eV": -5.9, "upper_mark_eV": -0.6}, "C 2p": {"electrons_per_atom": 3.2, "centre_eV": -3.17, "lower_mark_eV": -4.4, "upper_mark_eV": -1.5}}, "states_at_the_fermi_level_per_eV_per_atom": 0.46, "mean_states_per_eV_per_atom_in_ranges_from_the_fermi_level": {"−1.5 to 0 eV": 0.57, "−0.3 to 0 eV": 0.48, "0 to 0.3 eV": 0.44, "0 to 1.5 eV": 0.42}, "shares_at_the_fermi_level_percent": {"Y 4d": 36, "Mo 4d": 33, "Al 3p": 15, "C 2p": 10, "the rest": 6}, "states_at_the_fermi_level_per_eV_per_atom_of_its_element": {"Y 4d": 0.5, "Mo 4d": 0.89, "Al 3p": 0.27, "C 2p": 0.18}}, "structure": {"cell": {"a": 10.215, "b": 5.987, "c": 14.397, "beta": 104.58}, "sites": [["Y", "8f", 0.1184, 0.0716, 0.101], ["Y", "8f", 0.2087, 0.0907, 0.3988], ["Mo", "8f", 0.063, 0.4123, 0.929], ["Al", "4e", 0, 0.8289, 0.25], ["Al", "8f", 0.1244, 0.4577, 0.2462], ["C", "4c", 0.25, 0.25, 0], ["C", "8f", 0.0741, 0.2769, 0.4999]], "relaxed_in": "r²SCAN", "starting_structure": "a calculated one from the Open Quantum Materials Database"}, "ground_state": {"method": "r²SCAN", "program": "our DFT code", "energy_above_hull_meV_per_atom": 76, "magnetic_order": "none"}, "notes_on_the_results": {"notes": ["Part of Y 4d lies far down, among the s bands, which pull its lower mark down to −7.4 eV, and can pull its centre too, which comes out at −2.37 eV, so neither is given as a value.", "Part of Mo 4d lies far down, among the s bands, which pull its lower mark down to −6.3 eV, so that isn't given as a value.", "Within 1.5 eV of the Fermi level the density of states, per eV and atom and averaged over about 0.1 eV, is highest (0.84) at −1.35 eV. It stays above half of that from −1.53 to −0.58 eV, which reaches beyond those 1.5 eV. Within 1.5 eV of the Fermi level it is lowest (0.17) at +0.70 eV."]}, "run_times": {"this_property": ["Our DFT code, r²SCAN single point with density of states (24 atoms, 7×7×7 k-mesh, 13×13×13 k-mesh for the density of states): 17 min on 16 vCPUs (Intel Xeon)."]}}